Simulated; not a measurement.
{"title": "On α-AlF₃(01-12) at its fivefold site, one Al atom takes 1 TMEDA", "sort": "ligand addition", "process": "A model of a step in thermal atomic layer etching. Materials and reagents are varied systematically, so this pair needn't be a known or workable etch.", "surface": "α-AlF₃(01-12) at its fivefold site. The reacting atom is one of the top Al atoms, chosen for its low coordination. It starts with 5 F as neighbours, of which no F is terminal.", "notation": "Each energy is that of its equation's right side less the left, so it's negative where energy is released. What isn't in square brackets is a gas. TMEDA is tetramethylethylenediamine.", "series": [{"series": "On fluorides and fluorinated surfaces, a metal atom takes 1 TMEDA", "what_changes": "the surface", "here": "α-AlF₃(01-12) at its fivefold site"}, {"series": "On surfaces of AlF₃, a metal atom takes 1 TMEDA", "what_changes": "the face or the site", "here": "α-AlF₃(01-12) at its fivefold site"}, {"series": "On the fivefold site of the (01-12) face of a trifluoride of corner-sharing octahedra, a metal atom takes 1 TMEDA", "what_changes": "the compound", "here": "AlF₃"}, {"series": "On α-AlF₃(01-12) at its fivefold site, one Al atom takes 1 of a neutral base", "what_changes": "the ligand", "here": "TMEDA"}], "method": {"slab": "The slab was cut from the crystal, at r²SCAN+rVV10's lattice, as a stoichiometric and nonpolar one whose ending the learned potential PET-MAD chose. Both its sides were relaxed in r²SCAN+rVV10 before its lowest atoms were held. For this record DFT relaxed all but the 56 held atoms of the slab's 192 (Al₄₈F₁₄₄), in a periodic cell of 13.87 by 13.87 Å at 88° (1.92 nm²) that is 30 Å high.", "dft": "Plane-wave PAW DFT in our DFT code, with a cutoff of 570 eV (around which the plane waves fade out), the Γ point alone, Gaussian smearing of 0.02 eV and a dipole correction. Each gas is one molecule in a box, at the same cutoff. Structures were converged on r²SCAN+rVV10's own forces, to 0.03 eV/Å unless a doubt says otherwise, by our optimiser, in which a learned potential only chooses the next point. Each energy is then a single point with a search for lower electronic states, magnetic ones included. The values in HSE06-D3(BJ), rev-vdW-DF2, RPBE and ωB97M-V are such single points on r²SCAN+rVV10's structures, and not those methods' own minima or saddles. RPBE has no dispersion term, so can put a state that dispersion binds, as it does a large adsorbed molecule, far too high.", "search": "Each changed surface was searched with the potential PET-MAD-S 1.6, learned from r²SCAN without spin, with D3(BJ) added, in 192 to 576 relaxations from random starts, short hot dynamics, ligands placed anew and hops of anions. Only forms in which every ligand is whole and bonded to the reacting atom, and no other metal atom has moved by over 1.6 Å, were counted. Those counts include a deeper search, from new starts and with more moves of anions, for the surface without its Al atom and 3 F. For the surface with 1 TMEDA on its Al atom, DFT also relaxed a form that was found from another start. The vacancy was also searched without the limit on moves. More starts were then made from these states' forms and their relatives' (with other ligands, or more or fewer, on this slab or a like one), and most were first relaxed and ranked with a second learned potential. Such a start led DFT to the given form of [the surface without its Al atom and 3 F, with its other metal atoms free to change sites]. This record's counts and times leave out that ranking, and the starts that weren't kept. Molecules' shapes and spins were searched with the learned potential OrbMol-v2. DFT relaxed the lowest one or few of each, and its own lowest is given. A lower form may exist.", "crystal": "The bulk crystal is AlF₃ in the space group R-3c, relaxed in r²SCAN+rVV10, with a 5×5×5 mesh of k-points."}, "known_errors": ["This sort of step hasn't been checked against measurements on surfaces.", "A search with twice the effort and another seed led DFT to a form of one of the changed surfaces over 0.1 eV lower in 11 of 46 repeated cases (by up to 1.33 eV). Those repeats were made without any deeper search. On halides, slabs with 1.5 to 2.1 times the atoms changed 12 cases' energies by 0.076 eV on average (2.1% of their mean size), and by at most 0.22. VASP, on the same structures and where it found the same total moments, changed 26 cases' energies by 0.035 eV on average (1.3% of their mean size), and by at most 0.18. A finer k-mesh changed 24 cases' energies by 0.007 eV on average (0.2% of their mean size), and by at most 0.08.", "With two or more ligands on the atom, one search alone can miss a far lower form. ", "Molecules and crystals passed our check of the changes between like cases, against measured or tabulated enthalpies, which include the vibrations that these energies lack. r²SCAN+rVV10's mean errors, with their shares of the enthalpies' mean size, were 0.17 eV (5%) for 19 sublimations of halides, 0.10 eV (9%) for 13 gaseous dimers and adducts, 0.31 eV (33%) for 9 gas reactions that each exchange two to four F for Cl (half of it from InF₃ alone) and 0.33 eV (35%) for 4 reactions that form gaseous acetylacetonates. In the first two groups its values mostly lie above the enthalpies. On r²SCAN+rVV10's structures the four shares were 4, 8, 50 and 52% in HSE06-D3(BJ); 11, 10, 39 and 46% in rev-vdW-DF2; 43, 42, 41 and 53% in RPBE; 4, 5, 35 and 24% in ωB97M-V.", "Energies are electronic ones, extrapolated to no smearing, with no zero-point, thermal or entropy terms and no spin–orbit coupling. They hold for this slab and coverage, and the slab's size wasn't varied for this case.", "These are differences between minima. No barrier was calculated, nor any decomposition of the ligands, and each gas is the one written molecule, though some would condense or form larger ones."], "values": [{"quantity": "energy to take up the last ligand", "definition": "[the starting surface] + TMEDA → [the surface with 1 TMEDA on its Al atom]", "eV": {"r²SCAN+rVV10": -3.02, "HSE06-D3(BJ)": -2.68, "rev-vdW-DF2": -2.5, "RPBE": -0.26, "ωB97M-V": -3.02}, "agreement": "The 4 methods with dispersion agree on the sign, and span 0.52 eV, or 17% of r²SCAN+rVV10's value. RPBE, without dispersion, has the same sign as r²SCAN+rVV10."}, {"quantity": "energy for the atom to leave with its ligands", "definition": "[the surface with 1 TMEDA on its Al atom] → [the surface without its Al atom and 3 F] + AlF₃(TMEDA)", "eV": {"r²SCAN+rVV10": 6.4, "HSE06-D3(BJ)": 5.79, "rev-vdW-DF2": 5.26, "RPBE": 2.18, "ωB97M-V": 6.24}, "agreement": "The 4 methods with dispersion agree on the sign, and span 1.14 eV, or 18% of r²SCAN+rVV10's value. RPBE, without dispersion, has the same sign as r²SCAN+rVV10."}, {"quantity": "energy for the atom to leave as its plain halide", "definition": "[the starting surface] → [the surface without its Al atom and 3 F] + AlF₃", "eV": {"r²SCAN+rVV10": 5.7, "HSE06-D3(BJ)": 5.23, "rev-vdW-DF2": 4.76, "RPBE": 3.24, "ωB97M-V": 5.46}, "agreement": "The 4 methods with dispersion agree on the sign, and span 0.94 eV, or 16% of r²SCAN+rVV10's value. RPBE, without dispersion, has the same sign as r²SCAN+rVV10."}, {"quantity": "energy of the whole removal from this site", "definition": "[the starting surface] + TMEDA → [the surface without its Al atom and 3 F] + AlF₃(TMEDA)", "eV": {"r²SCAN+rVV10": 3.39, "HSE06-D3(BJ)": 3.12, "rev-vdW-DF2": 2.77, "RPBE": 1.91, "ωB97M-V": 3.22}, "agreement": "The 4 methods with dispersion agree on the sign, and span 0.62 eV, or 18% of r²SCAN+rVV10's value. RPBE, without dispersion, has the same sign as r²SCAN+rVV10."}, {"quantity": "energy of the vacancy's healing", "definition": "[the surface without its Al atom and 3 F] → [the surface without its Al atom and 3 F, with its other metal atoms free to change sites]", "eV": {"r²SCAN+rVV10": -0.71, "HSE06-D3(BJ)": -0.54, "rev-vdW-DF2": -0.72, "RPBE": -0.78, "ωB97M-V": -0.74}, "agreement": "The 4 methods with dispersion agree on the sign, and span 0.20 eV, or 28% of r²SCAN+rVV10's value. RPBE, without dispersion, has the same sign as r²SCAN+rVV10."}, {"quantity": "energy of the whole removal from the bulk crystal", "definition": "[one Al atom's share of the bulk crystal] + TMEDA → AlF₃(TMEDA)", "eV": {"r²SCAN+rVV10": 1.12, "HSE06-D3(BJ)": 1.02, "rev-vdW-DF2": 0.84, "RPBE": 0.49, "ωB97M-V": 1.01}, "agreement": "The 4 methods with dispersion agree on the sign, and span 0.28 eV, or 25% of r²SCAN+rVV10's value. RPBE, without dispersion, has the same sign as r²SCAN+rVV10."}], "notes": ["With 1 TMEDA, 1 of the surface's own F has gone to a new site, and that state's energy includes this, on which the methods can differ much.", "The energies of leaving and removal are to the vacancy at the atom's own site. Adding the energy of healing gives them once its neighbours have moved."], "states": {"about": "All of these are r²SCAN+rVV10's, unless a key names another method. An atom's number is its place in the cell, and a bonded neighbour is any atom within about 1.3 times the sum of the covalent radii. A slab's gap and edges are those of the whole thin slab at its k-points, surface states and underside included, so they aren't the material's own. Where a molecule has no bound empty level, its LUMO is a state of its box. The dipole is the whole cell's, and is positive where its positive end is on top. Numbers differ from state to state. Positions are those of the reacting atom, its ligands and their bonded neighbours, or of the atoms around a vacancy, with the vacuum along +z.", "each": [{"state": "the starting surface", "formula": "Al₄₈F₁₄₄", "bonded_neighbours_Å": {"Al16": "F102 1.73, F103 1.75, F101 1.76, F100 1.76, F104 1.76"}, "bonds_that_tie_it_to_the_surface_Å": {"Al16": [1.73, 1.75, 1.76, 1.76, 1.76]}, "bader_charges_e": {"Al16": 2.66}, "gap_eV": {"r²SCAN+rVV10": 6.76, "HSE06-D3(BJ)": 8.2}, "band_edges_from_the_vacuum_eV": {"r²SCAN+rVV10": {"highest_filled": -10.18, "lowest_empty": -3.42}, "HSE06-D3(BJ)": {"highest_filled": -11.37, "lowest_empty": -3.17}}, "dipole_e_Å": 0.0, "positions_Å": "Al16 10.92 3.88 14.53; F100 12.66 4.09 14.42; F101 10.80 5.52 15.13; F102 10.51 4.20 12.88; F103 9.29 3.56 15.10; F104 11.20 2.14 14.41"}, {"state": "the surface with 1 TMEDA on its Al atom", "formula": "Al₄₈C₆H₁₆N₂F₁₄₄", "other_starts_relaxed_by_dft_lie_higher_by_eV": [0.14, 0.3, 1.02, 1.09], "bonded_neighbours_Å": {"Al16": "F103 1.77, F104 1.80, F101 1.80, F100 1.81, F102 1.86, N193 2.12"}, "bonds_that_tie_it_to_the_surface_Å": {"Al16": [1.77, 1.8, 1.8, 1.81, 1.86]}, "ligands'_bonds_to_metal_atoms_Å": ["TMEDA: N193–Al16 2.12, N198–Al15 2.07"], "rise_from_its_starting_place_Å": 0.35, "bader_charges_e": {"Al16": 2.64, "N193": -1.16, "N198": -1.18, "sum over the ligands": 0.14}, "gap_eV": {"r²SCAN+rVV10": 6.3, "HSE06-D3(BJ)": 7.32}, "band_edges_from_the_vacuum_eV": {"r²SCAN+rVV10": {"highest_filled": -8.28, "lowest_empty": -1.98}, "HSE06-D3(BJ)": {"highest_filled": -9.03, "lowest_empty": -1.71}}, "dipole_e_Å": 1.59, "positions_Å": "Al15 11.13 7.34 14.90; Al16 10.95 3.84 14.88; F100 12.71 4.11 14.61; F101 10.73 5.62 15.03; F102 10.66 4.08 13.06; F103 9.22 3.52 15.05; F104 11.22 2.09 14.58; N193 11.13 3.83 16.99; C194 12.12 2.81 17.47; C195 9.86 3.51 17.70; C196 11.66 5.14 17.51; C197 10.66 6.30 17.61; N198 11.13 7.57 16.95; C199 10.18 8.65 17.38; C200 12.44 7.97 17.54; H201 11.84 1.83 17.10; H202 13.12 3.09 17.16; H203 12.09 2.79 18.56; H204 10.03 3.59 18.77; H205 9.05 4.17 17.40; H206 9.58 2.48 17.46; H207 12.06 4.94 18.50; H208 12.52 5.39 16.89; H209 9.69 6.07 17.19; H210 10.50 6.54 18.67; H211 10.56 9.61 17.06; H212 10.13 8.66 18.47; H213 9.19 8.47 16.98; H214 13.19 7.20 17.40; H215 12.31 8.14 18.61; H216 12.79 8.89 17.08"}, {"state": "TMEDA", "formula": "C₆H₁₆N₂", "bader_charges_e": {"N6": -1.03}}, {"state": "the surface without its Al atom and 3 F", "formula": "Al₄₇F₁₄₁", "other_starts_relaxed_by_dft_lie_higher_by_eV": [0.11, 0.18, 0.31], "bonded_neighbours_Å": {"F100": "Al14 1.70", "F101": "Al17 1.64", "Al35": "F176 1.64, F146 1.74, F91 1.78, F103 1.85, F141 1.87", "Al15": "F174 1.64, F98 1.77, F97 1.80, F99 1.82, F137 1.84", "Al17": "F101 1.64, F60 1.76, F114 1.81, F64 1.83, F102 1.83", "Al44": "F179 1.64, F171 1.72, F166 1.77, F167 1.85, F172 1.88", "F99": "Al43 1.78, Al15 1.82", "Al43": "F170 1.73, F168 1.75, F172 1.76, F169 1.77, F99 1.78"}, "gap_eV": {"r²SCAN+rVV10": 6.02, "HSE06-D3(BJ)": 7.42}, "dipole_e_Å": 0.46, "positions_Å": "Al15 11.12 7.30 14.75; Al17 10.87 0.34 14.80; Al35 7.53 3.87 14.70; Al43 14.56 7.33 14.50; Al44 14.53 3.80 14.86; F99 12.89 7.02 15.03; F100 10.51 4.28 12.85; F101 11.01 1.89 15.33"}, {"state": "AlF₃(TMEDA)", "formula": "AlC₆H₁₆N₂F₃", "bonded_neighbours_Å": {"Al1": "F4 1.68, F3 1.68, F2 1.70, N10 2.12, N5 2.21"}, "bader_charges_e": {"Al1": 2.59, "F2": -0.89, "F3": -0.89, "F4": -0.89, "N5": -1.13, "N10": -1.16}, "homo_lumo_gap_eV": {"r²SCAN+rVV10": 6.39, "HSE06-D3(BJ)": 6.82}, "positions_Å": "Al1 7.88 9.13 7.67; F2 7.54 10.26 6.46; F3 9.20 8.25 7.08; F4 6.36 8.44 7.88; N5 8.30 8.18 9.62; C6 7.18 8.33 10.56; C7 8.55 6.74 9.42; C8 9.51 8.85 10.11; C9 9.30 10.34 10.05; N10 8.84 10.71 8.69; C11 10.01 11.03 7.83; C12 7.97 11.91 8.75; H13 7.45 7.96 11.56; H14 6.87 9.38 10.64; H15 6.33 7.78 10.17; H16 9.39 6.62 8.74; H17 7.66 6.30 8.97; H18 8.76 6.25 10.37; H19 10.33 8.55 9.46; H20 9.76 8.54 11.14; H21 10.22 10.89 10.30; H22 8.54 10.65 10.77; H23 9.66 11.21 6.82; H24 10.53 11.91 8.23; H25 10.68 10.17 7.81; H26 8.50 12.74 9.22; H27 7.67 12.17 7.74; H28 7.07 11.68 9.33"}, {"state": "AlF₃", "formula": "AlF₃", "bonded_neighbours_Å": {"Al1": "F4 1.63, F3 1.63, F2 1.63"}, "bader_charges_e": {"Al1": 2.6, "F4": -0.87}}, {"state": "the surface without its Al atom and 3 F, with its other metal atoms free to change sites", "formula": "Al₄₇F₁₄₁", "other_starts_relaxed_by_dft_lie_higher_by_eV": [0.34, 0.46, 0.76, 0.89], "bonded_neighbours_Å": {"Al44": "F101 1.77, F100 1.78, F99 1.81, F91 1.90, F102 1.93, F142 1.97", "F102": "Al17 1.89, Al44 1.93", "F99": "Al44 1.81, Al15 1.90", "F100": "Al44 1.78, Al14 1.80", "F101": "Al44 1.77, Al35 1.84", "Al35": "F177 1.63, F175 1.81, F104 1.82, F178 1.83, F101 1.84", "Al16": "F136 1.76, F149 1.78, F105 1.80, F178 1.82, F104 1.82, F103 1.83", "Al33": "F171 1.63, F148 1.77, F147 1.80, F172 1.81, F166 1.89"}, "gap_eV": {"r²SCAN+rVV10": 6.68, "HSE06-D3(BJ)": 8.1}, "dipole_e_Å": 0.27}]}, "run_times": ["r²SCAN+rVV10 relaxation in our DFT code, with the learned potential PET-MAD choosing the steps, 15 runs (188 to 216 atoms): 57 to 288 s each on 16 vCPUs (AMD EPYC, AMD EPYC 9755, Intel Xeon, Intel Xeon 6975P-C).", "r²SCAN+rVV10 single point in our DFT code, with a search for lower electronic states, 15 runs (188 to 216 atoms): 75 to 241 s each on 16 vCPUs (AMD EPYC, AMD EPYC 9755, Intel Xeon, Intel Xeon 6975P-C).", "search for low forms with the learned potential PET-MAD and D3(BJ), 3 runs (188 to 216 atoms): 3,515 to 7,490 s each on 16 vCPUs (AMD EPYC, Intel Xeon).", "search for low forms with the learned potential PET-MAD and D3(BJ), 3 runs (188 to 192 atoms): 2,976 to 3,801 s each on 32 vCPUs (AMD EPYC).", "rev-vdW-DF2 single point in our DFT code, with a search for lower electronic states, 4 runs (188 to 216 atoms): 57 to 162 s each on 16 vCPUs (AMD EPYC, AMD EPYC 9755).", "RPBE single point in our DFT code, with a search for lower electronic states, 4 runs (188 to 216 atoms): 40 to 110 s each on 16 vCPUs (AMD EPYC, AMD EPYC 9755, Intel Xeon).", "HSE06-D3(BJ) single point in our DFT code, with a search for lower electronic states, 2 runs (188 to 192 atoms): 16 to 24 s each on one H200.", "ωB97M-V single point in our DFT code, with a search for lower electronic states, 2 runs (188 to 192 atoms): 45 to 52 s each on one H200.", "HSE06-D3(BJ) single point in our DFT code, with a search for lower electronic states, 2 runs (188 to 216 atoms): 26 to 29 s each on one H100.", "ωB97M-V single point in our DFT code, with a search for lower electronic states, 2 runs (188 to 216 atoms): 46 to 57 s each on one H100.", "search for a molecule's low forms with the learned potential OrbMol-v2, 3 runs (4 to 28 atoms): 21 to 60 s each on 8 vCPUs (AMD EPYC, Intel Xeon).", "r²SCAN+rVV10 relaxation of a molecule in our DFT code, with the learned potential OrbMol-v2 choosing the steps, 3 runs (4 to 28 atoms): 13 to 97 s each on 16 vCPUs (AMD EPYC, Intel Xeon).", "r²SCAN+rVV10 single point of a molecule in our DFT code, with a search for lower electronic states, 2 runs (4 to 24 atoms): 29 to 62 s each on 8 vCPUs (AMD EPYC).", "rev-vdW-DF2 single point of a molecule in our DFT code, with a search for lower electronic states, 2 runs (4 to 24 atoms): 18 to 32 s each on 8 vCPUs (AMD EPYC).", "RPBE single point of a molecule in our DFT code, with a search for lower electronic states, 2 runs (4 to 24 atoms): 10 to 18 s each on 8 vCPUs (AMD EPYC).", "HSE06-D3(BJ) single point of a molecule in our DFT code, with a search for lower electronic states, 2 runs (24 to 28 atoms): 10 to 14 s each on one H200.", "ωB97M-V single point of a molecule in our DFT code, with a search for lower electronic states, 2 runs (24 to 28 atoms): 17 to 26 s each on one H200.", "r²SCAN+rVV10 single point of a molecule in our DFT code, with a search for lower electronic states (28 atoms): 90 s on 16 vCPUs (Intel Xeon).", "rev-vdW-DF2 single point of a molecule in our DFT code, with a search for lower electronic states (28 atoms): 30 s on 16 vCPUs (AMD EPYC).", "RPBE single point of a molecule in our DFT code, with a search for lower electronic states (28 atoms): 31 s on 16 vCPUs (AMD EPYC).", "HSE06-D3(BJ) single point of a molecule in our DFT code, with a search for lower electronic states (4 atoms): 20 s on 8 vCPUs (AMD EPYC).", "ωB97M-V single point of a molecule in our DFT code, with a search for lower electronic states (4 atoms): 63 s on 8 vCPUs (AMD EPYC).", "r²SCAN+rVV10 single point of the bulk crystal in our DFT code, with a search for lower electronic states (8 atoms): 4 s on 16 vCPUs (AMD EPYC).", "rev-vdW-DF2 single point of the bulk crystal in our DFT code, with a search for lower electronic states (8 atoms): 4 s on 16 vCPUs (AMD EPYC).", "RPBE single point of the bulk crystal in our DFT code, with a search for lower electronic states (8 atoms): 3 s on 16 vCPUs (AMD EPYC).", "HSE06-D3(BJ) single point of the bulk crystal in our DFT code, with a search for lower electronic states (8 atoms): 42 s on 16 vCPUs (AMD EPYC).", "ωB97M-V single point of the bulk crystal in our DFT code, with a search for lower electronic states (8 atoms): 23 s on one H200."]}